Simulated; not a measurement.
{"formula": "Sr", "space_group": "Fm-3m", "property": "sound speeds, the Debye temperature, and rough estimates of the thermal conductivity", "method": {"name": "Christoffel's equation for sound, starting from the crystal as relaxed in BLYP", "program": "dft", "run_in": "BLYP", "by_quantity": ["Debye temperature, longitudinal speed of sound, transverse speed of sound: BLYP, from the elastic constants"], "in_general": "The elastic constants, from strained cells in the ground state's own method, give the speeds and the Debye temperature. Cahill's model gives the conductivity of a glass, and Slack's formula a rough one for the crystal, with no scattering calculated and the anharmonicity guessed from Poisson's ratio. In our test on 51 measured crystals, with r²SCAN's elastic constants, Slack's was typically off by a factor of 2.6, either way. The ground state's own program gives the stresses. Our own scripts fit the elastic constants to them, and apply the published formulas."}, "structure": {"cell": {"a": 6.076}, "sites": [["Sr", "4a", 0, 0, 0]], "relaxed_in": "BLYP", "starting_structure": "a measured one from the Crystallography Open Database"}, "values": {"longitudinal_sound_speed_of_a_polycrystal_in_km/s": 2.72, "shear_sound_speed_of_a_polycrystal_in_km/s": 1.57, "Debye_mean_of_the_sound_speeds_in_km/s": 1.64, "highest_sound_speed_in_any_direction_in_km/s": 3.27, "lowest_sound_speed_in_any_direction_in_km/s": 0.92, "acoustic_impedance_of_a_polycrystal_in_MRayl": 7.1, "Debye_temperature_from_the_elastic_constants_in_K": 127, "least_lattice_thermal_conductivity_at_300_K_by_Cahill's_model_in_W/(m_K)": 0.22, "lattice_thermal_conductivity_at_300_K_by_Slack's_formula_in_W/(m_K)": null}, "notes_on_the_results": {"notes": ["Sound, from the elastic constants by the DFT code's BLYP: in a polycrystal 2.72 km/s lengthwise and 1.57 in shear, from a bulk modulus of 10.7 GPa, a shear modulus of 6.4 GPa and a density of 2.59 g/cm³. Its acoustic impedance is 7.1 MRayl.", "The three waves' speeds in km/s are 2.29, 2.22 and 2.22 along a. Over all directions they range from 0.92 to 3.27.", "Debye temperature: 127 K, from a mean speed of 1.64 km/s, which is over the single crystal's directions and weights the slowest waves most.", "Cahill's model gives 0.22 W/(m K) at 300 K for the conductivity that its lattice would have as a glass, which is roughly the least that it could have.", "In BLYP it is a metal, whose electrons carry and scatter heat, so Slack's estimate is left out."]}, "run_times": {"this_calculation": ["BLYP relaxation in a fixed cell for the elastic constants, 2 runs (1 atom, 19×19×19 k-mesh, 1 step): 5 to 15 s each on 4 vCPUs."]}}